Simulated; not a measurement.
{"formula": "Cs3HgMn2Br9", "space_group": "R3m", "property": "electric field gradients and quadrupole couplings", "method": {"name": "r²SCAN+U+rVV10 (U = 1.7 eV on Mn)", "program": "dft", "known_error": "These runs use the DFT code's usual PAW data, as the ground state did."}, "notes": ["The gradients are for atoms at rest. Vzz is the tensor's principal value of largest size. A coupling is the size of eQVzz/h, for the isotope's tabulated quadrupole moment Q (Stone, IAEA, INDC(NDS)-0833, 2021). A site's number counts its element's sites in the structure's order.", "Spin–orbit coupling is left out, which can move the gradients at and beside Hg. In our tests it moved some heavy elements' by next to nothing, and Bi's in Bi₂Se₃ by over half.", "We haven't compared a gradient at Hg with measurement, so the known error doesn't cover it.", "The gradients are those of the magnetic state, whose order, uneven filling of the orbitals or slight distortion can give a site a gradient or an asymmetry that the structure's symmetry forbids. Where it makes a site's atoms differ, the largest is given. An NQR line leaves out the hyperfine field of that order, which would split it.", "The remaining notes are on the crystal's structure and ground state.", "In our tests on five chlorides and bromides, the gap in r²SCAN with a U was up to 1.5 eV too narrow.", "r²SCAN+U+rVV10 can choose the wrong magnetic order, or give one to a crystal that really has none."], "values": {"sites": {"Cs1": {"Vzz_1e21_V_per_m2": 2.04, "asymmetry": 0.0, "isotope": "133Cs", "quadrupole_coupling_size_MHz": 0.169, "highest_NQR_line_MHz": 0.036}, "Cs2": {"Vzz_1e21_V_per_m2": 2.38, "asymmetry": 0.0, "isotope": "133Cs", "quadrupole_coupling_size_MHz": 0.197, "highest_NQR_line_MHz": 0.042}, "Cs3": {"Vzz_1e21_V_per_m2": 1.74, "asymmetry": 0.0, "isotope": "133Cs", "quadrupole_coupling_size_MHz": 0.145, "highest_NQR_line_MHz": 0.031}, "Hg": {"Vzz_1e21_V_per_m2": -1.78, "asymmetry": 0.06, "Vzz_axis": "along c", "isotope": "201Hg", "quadrupole_coupling_size_MHz": 16.6, "highest_NQR_line_MHz": 8.33}, "Mn1": {"Vzz_1e21_V_per_m2": 0.055, "asymmetry": 0.03, "isotope": "55Mn", "quadrupole_coupling_size_MHz": 0.437, "highest_NQR_line_MHz": 0.131}, "Mn2": {"Vzz_1e21_V_per_m2": -0.21, "asymmetry": 0.06, "isotope": "55Mn", "quadrupole_coupling_size_MHz": 1.67, "highest_NQR_line_MHz": 0.501}, "Br1": {"Vzz_1e21_V_per_m2": -12.6, "asymmetry": 0.53, "isotope": "79Br", "quadrupole_coupling_size_MHz": 93.9, "highest_NQR_line_MHz": 49.1}, "Br2": {"Vzz_1e21_V_per_m2": -15.4, "asymmetry": 0.79, "isotope": "79Br", "quadrupole_coupling_size_MHz": 115, "highest_NQR_line_MHz": 63.3}, "Br3": {"Vzz_1e21_V_per_m2": 28.0, "asymmetry": 0.02, "isotope": "79Br", "quadrupole_coupling_size_MHz": 209, "highest_NQR_line_MHz": 105}}}, "structure": {"cell": {"a": 7.649, "c": 29.12}, "sites": [["Cs", "3a", 0, 0, 0], ["Cs", "3a", 0, 0, 0.2222], ["Cs", "3a", 0, 0, 0.4461], ["Hg", "3a", 0, 0, 0.6089], ["Mn", "3a", 0, 0, 0.7219], ["Mn", "3a", 0, 0, 0.8337], ["Br", "9b", 0.1621, 0.8379, 0.7785], ["Br", "9b", 0.1667, 0.8333, 0.3354], ["Br", "9b", 0.1707, 0.8293, 0.5539]], "relaxed_in": "r²SCAN+U+rVV10 (U = 1.7 eV on Mn)", "starting_structure": "a calculated one, made by putting other elements into a structure from the Materials Project or the Crystallography Open Database and relaxing it with the learned potential PET-OMat"}, "ground_state": {"method": "r²SCAN+U+rVV10", "program": "dft", "energy_above_hull_meV_per_atom": 11, "magnetic_order": "antiferromagnetic"}, "run_times": {"this_property": ["r²SCAN+U+rVV10 single point with electric field gradients (30 atoms, 64 k-points, spin-polarised): 1.8 min on 16 vCPUs (Intel Xeon)."]}}